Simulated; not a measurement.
{"formula": "Mo6Fe7", "space_group": "R-3m", "property": "surface energy and work function", "of": {"face": "(1 0 -1 1)", "termination": "Mo, with Fe at 0.17 Å beneath it as cut"}, "method": {"name": "r²SCAN on a slab", "program": "dft", "known_error": "In our r²SCAN tests on four faces of Fe and Ni, work functions were 0.25 to 1.0 eV too low, and Fe's mean surface energy matched measurement; other magnets' are untested."}, "notes": ["The slab was started in the crystal's magnetic order, and no other was tried at the face.", "The surface stress is rough: in our test on one face of a metal, it went from 0.8 to 1.9 N/m with the mesh and the thickness.", "The moments are sizes, for each element's outermost atoms, however deep those lie. Each is within a sphere whose radius is about 0.4 of its atom's shortest bond, so a change in that bond at the face changes the value by that alone.", "The cut breaks 33.2 Mo–Fe (2.66 to 2.86 Å), 23.7 Mo–Mo (2.41 to 3.03 Å) and 9.5 Fe–Fe (2.38 Å) bonds per nm², for the two new faces together.", "The slab is bare and stoichiometric. A learned potential (PET-OMat) chose its cut and starting positions, from which r²SCAN relaxed it. A reconstruction may have been missed, and no other thickness was tried.", "The remaining notes are on the crystal's structure and ground state.", "r²SCAN puts the magnetic metals Cr, Fe and Co too low in energy beside many of their compounds, so one that has been made can seem unstable, most of all where that element is among its competing phases.", "r²SCAN can give a metal moments that are too large, or that the real one lacks, and can choose the wrong order."], "caution": "Some of these results are doubtful; see the notes after them.", "structure": {"cell": {"a": 4.793, "c": 26.052}, "sites": [["Mo", "6c", 0, 0, 0.1682], ["Mo", "6c", 0, 0, 0.3499], ["Mo", "6c", 0, 0, 0.4537], ["Fe", "3a", 0, 0, 0], ["Fe", "18h", 0.1656, 0.8344, 0.7429]], "relaxed_in": "r²SCAN", "starting_structure": "a calculated one from the Materials Project", "slab": {"atoms": 78, "thickness_A": 12.3, "surface_cell": {"a": 4.79, "b": 17.59, "gamma": 90.0}}}, "values": {"surface_energy_J_per_m2": 2.79, "work_function_eV": 4.18, "tensile_surface_stress_averaged_over_directions_N_per_m": 1.1, "outer_atoms_move_out_from_slab_middle_A": {"Mo": -0.43}, "moment_within_spheres_of_topmost_atoms_μB": {"Fe": 3.08}, "their_moment_within_spheres_in_the_crystal_μB": {"Fe": 2.4}}, "ground_state": {"method": "r²SCAN", "program": "dft", "energy_above_hull_meV_per_atom": 129, "magnetic_order": "antiferromagnetic"}, "notes_on_the_results": {"notes": ["Relaxing moves Mo atoms by up to 1.0 Å, so the values are of a face that has rearranged, and may no longer end as it was cut."]}, "run_times": {"this_property": ["The learned potential PET-OMat, first guess at the structure, which DFT may not use (26 atoms): 9 s on 4 vCPUs (AMD EPYC).", "The learned potential PET-OMat, screening and relaxations of candidate slabs, 3 runs (at most 96 atoms): from 54 s (1 face) to 2.9 min (6 faces) on 16 vCPUs, summing to 4.9 min.", "r²SCAN relaxation in a fixed cell, 2 runs (26 atoms, 64 k-points, spin-polarised, cell with vacuum): 2.5 min (7 steps) and 2.8 min (5 steps) on 4 vCPUs (AMD EPYC).", "r²SCAN relaxation in a fixed cell, 2 runs (78 atoms, spin-polarised, cell with vacuum): 4.0 min (16 k-points, 7 steps) and 7.2 min (24 k-points, 11 steps) on 16 vCPUs (AMD EPYC).", "r²SCAN single point, 3 runs (26 atoms, spin-polarised): from 98 s (144 k-points, cell with vacuum) to 11 min (576 k-points) on 4 vCPUs, summing to 15 min.", "r²SCAN single point, 3 runs (spin-polarised): from 2.4 min (26 atoms, 768 k-points) to 6.2 min (78 atoms, 48 k-points, cell with vacuum) on 16 vCPUs (AMD EPYC), summing to 11 min.", "r²SCAN single point (26 atoms, 612 k-points, spin-polarised): 8 s on one H100 GPU.", "Together these used 8.6 vCPU-hours and 8 s of an H100.", "These runs were for 4 cuts of its faces together."]}}